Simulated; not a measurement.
{"formula": "Gd3Fe4CmO12", "space_group": "Pm", "property": "magnetic ground state among collinear orders", "method": {"name": "r²SCAN+U (U = 2.5 eV on Fe)", "program": "dft", "known_error": "On oxides and halides with a U in our tests, it told rightly whether a magnet has a net moment or is an antiferromagnet in 158 of 184, missed measured ordered moments by 0.3 μB on average, and gave an order to 10 of 11 that really have none."}, "notes": ["The moments are spins alone, and a site's is that within a sphere whose radius is about 0.4 of its atom's shortest bond.", "A label such as Gd1 counts that element's sites, in the structure's order.", "The values with spin–orbit coupling rest on a further run, with no atom moved and the spins started along c. All the others leave it out.", "Nearly all the compounds of Cm from which the hull is built are copies of like elements' compounds, so a missing competing phase is likelier than usual.", "The fillings of the 5f orbitals in these states weren't compared, so some of the difference between them may not be a coupling of the spins.", "In our tests on oxides, the gap in r²SCAN with a U missed measured ones by 0.5 eV on average, and was about as often too wide as too narrow.", "With spin–orbit coupling a gap in r²SCAN+U is usually too narrow, so it needn't be nearer the real one than the gap without."], "caution": "Some of these results are doubtful; see the notes after them.", "values": {"magnetic_order": "ferrimagnetic", "kind_of_order_is_decided_in_this_method": false, "net_moment_μB_per_formula_unit": 0.0, "site_moments_μB": {"Gd1": 6.86, "Gd2": -6.86, "Gd3": 6.85, "Fe1": [3.93, -3.93], "Fe2": [3.93, -3.93], "Cm": -6.36}, "with_spin_orbit": {"sizes_of_spin_moments_μB": {"Gd": 6.82, "Fe": 3.93, "Cm": 6.18}, "net_spin_moment_μB_per_formula_unit": 0.14}, "without_it_on_the_same_k_points": {"sizes_of_spin_moments_μB": {"Gd": 6.86, "Fe": 3.93, "Cm": 6.36}, "net_spin_moment_μB_per_formula_unit": 0.0}, "list_of_orders": [{"order": "the ground state's order (spins opposed in half of the Cm–Fe2 pairs at 3.15 Å, all of the Fe1–Fe1 pairs at 3.84 Å, all of the Fe2–Fe2 pairs at 3.85 Å, all at 3.88 Å, all of the Gd1–Gd2 pairs at 3.77 Å, all of the Gd2–Gd3 pairs at 3.93 Å and all of the Cm–Gd3 pairs at 3.77 Å)", "energy_meV_per_magnetic_atom": -116}, {"order": "spins opposed in half of the Cm–Fe2 pairs at 3.15 Å, all of the Fe1–Fe1 pairs at 3.84 Å, all of the Fe2–Fe2 pairs at 3.85 Å, all at 3.88 Å, none of the Gd1–Gd2 pairs at 3.77 Å, none of the Gd2–Gd3 pairs at 3.93 Å and all of the Cm–Gd3 pairs at 3.77 Å", "energy_meV_per_magnetic_atom": -116}, {"order": "spins opposed in half of the Cm–Fe2 pairs at 3.15 Å, all of the Fe1–Fe1 pairs at 3.84 Å, all of the Fe2–Fe2 pairs at 3.85 Å, all at 3.88 Å, all of the Gd1–Gd2 pairs at 3.77 Å, none of the Gd2–Gd3 pairs at 3.93 Å and all of the Cm–Gd3 pairs at 3.77 Å", "energy_meV_per_magnetic_atom": -115}, {"order": "Fe opposed to Gd and Cm (spins opposed in all of the Cm–Fe2 pairs at 3.15 Å, none of the Fe1–Fe1 pairs at 3.84 Å, none of the Fe2–Fe2 pairs at 3.85 Å, none at 3.88 Å, none of the Gd1–Gd2 pairs at 3.77 Å, none of the Gd2–Gd3 pairs at 3.93 Å and none of the Cm–Gd3 pairs at 3.77 Å)", "energy_meV_per_magnetic_atom": -23}, {"order": "Cm opposed to Gd and Fe (spins opposed in all of the Cm–Fe2 pairs at 3.15 Å, none of the Fe1–Fe1 pairs at 3.84 Å, none of the Fe2–Fe2 pairs at 3.85 Å, none at 3.88 Å, none of the Gd1–Gd2 pairs at 3.77 Å, none of the Gd2–Gd3 pairs at 3.93 Å and all of the Cm–Gd3 pairs at 3.77 Å)", "energy_meV_per_magnetic_atom": -15.3}, {"order": "Fe and Cm opposed to Gd (spins opposed in none of the Cm–Fe2 pairs at 3.15 Å, none of the Fe1–Fe1 pairs at 3.84 Å, none of the Fe2–Fe2 pairs at 3.85 Å, none at 3.88 Å, none of the Gd1–Gd2 pairs at 3.77 Å, none of the Gd2–Gd3 pairs at 3.93 Å and all of the Cm–Gd3 pairs at 3.77 Å)", "energy_meV_per_magnetic_atom": -10.0}, {"order": "parallel spins", "energy_meV_per_magnetic_atom": 0}]}, "structure": {"cell": {"a": 5.366, "b": 7.704, "c": 5.622, "beta": 89.95}, "sites": [["Gd", "1a", 0, 0, 0], ["Gd", "1a", 0.4674, 0, 0.5018], ["Gd", "1b", 0.5, 0.5, 0.6269], ["Fe", "2c", 0.4835, 0.2486, 0.064], ["Fe", "2c", 0.9832, 0.249, 0.5634], ["Cm", "1b", 0.9675, 0.5, 0.1238], ["O", "1a", 0.5879, 0, 0.0999], ["O", "1a", 0.8801, 0, 0.5979], ["O", "1b", 0.0867, 0.5, 0.5356], ["O", "1b", 0.3877, 0.5, 0.03], ["O", "2c", 0.1811, 0.1951, 0.2635], ["O", "2c", 0.2845, 0.1953, 0.7646], ["O", "2c", 0.679, 0.3023, 0.3667], ["O", "2c", 0.7835, 0.3003, 0.8622]], "relaxed_in": "r²SCAN+U (U = 2.5 eV on Fe)", "starting_structure": "a guess, made by putting other elements into another crystal's structure, with its cell estimated from like compounds, by learned potentials and a fit to DFT's volumes"}, "ground_state": {"method": "r²SCAN+U", "program": "dft", "energy_above_hull_meV_per_atom": 1}, "notes_on_the_results": {"notes": ["By their coarse meshes of k-points, the list's energies can be several meV off.", "The magnetic order is undecided, since the lowest states are too close to rank with confidence. One of them has a net moment of 14.0 μB per formula unit, and the values are for another. Fe and Cm spins are opposed in half of the Cm–Fe2 pairs at 3.14 Å and in half of the Cm–Fe1 pairs at 3.26 Å. Gd spins are opposed in all of the Gd1–Gd2 pairs at 3.76 Å and in all at 3.78 Å. The pairs of Fe and Cm spins that O bridges at over 140° are Fe–O–Fe at 3.83 Å (145 to 146°) and 3.88 Å (146 to 148°), all opposed.", "This is the lowest state found from 75 collinear starts. The list's distances and energies, per Gd or Fe or Cm atom, are from rougher runs with fewer k-points, on the structure relaxed from parallel spins. With the two compared states relaxed and with the full k-points, this state lies 119 meV per Gd or Fe or Cm atom below parallel spins. The list leaves out further states, from −115 up."]}}